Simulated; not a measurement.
{"formula": "MnIrSn", "space_group": "F-43m", "property": "relaxed structure and ground state", "method": {"name": "optB86b-vdW", "program": "VASP 6.6.1", "in_general": "The crystal is relaxed with density functional theory in VASP, a plane-wave PAW code, using optB86b-vdW, a nonlocal van der Waals functional, with spin. DFT starts from a learned potential's guess (PET-MAD or PET-OMat) where that lies near the starting structure, and from the starting structure too where the guess goes far. A few collinear magnetic orders are tried wherever a moment survives, and the relaxation keeps the starting symmetry unless such an order lowers it. All this is at 0 K, for perfectly ordered crystals, without zero-point energy, spin–orbit coupling or a Hubbard U. VASP gives the energies, forces and stresses, and our own optimiser moves the atoms and the cell, with the stress corrected for the finite cutoff.", "caveats": ["This functional's exchange is a GGA's, which makes a magnetic insulator's gap far too narrow, or closes it. In our test rev-vdW-DF2 gave NiCl₂ 1.0 eV, where HSE06 gave 4.2."]}, "notes": ["This functional's exchange is a GGA's, which makes a magnetic insulator's gap far too narrow, or closes it. In our test rev-vdW-DF2 gave NiCl₂ 1.0 eV, where HSE06 gave 4.2."], "caution": "Some of these results are doubtful; see the notes after them.", "structure": {"cell": {"a": 6.104}, "sites": [["Mn", "4a", 0, 0, 0], ["Ir", "4c", 0.25, 0.25, 0.25], ["Sn", "4b", 0.5, 0.5, 0.5]], "relaxed_in": "optB86b-vdW", "starting_structure": "a calculated one from the Open Quantum Materials Database", "before_relaxation": {"space_group": "F-43m", "cell": {"a": 6.149}, "sites": [["Mn", "4a", 0, 0, 0], ["Ir", "4c", 0.25, 0.25, 0.25], ["Sn", "4b", 0.5, 0.5, 0.5]]}}, "values": {"volume_Å3_per_atom": 18.95, "density_g_per_cm3": 10.69, "formation_energy_eV_per_atom": -0.077, "band_gap_eV": 0.0, "magnetic_order": "antiferromagnetic", "net_spin_moment_μB_per_formula_unit": 0.0, "largest_atomic_spin_moment_μB": 3.47}, "notes_on_the_results": {"notes": ["Relaxed MnIrSn: space group F-43m, 3 atoms in the primitive cell, 18.95 Å³ per atom, 10.69 g/cm³", "Neighbours: Mn has 4 Ir at 2.64 Å and 6 Sn at 3.05 Å. Ir has 4 Sn at 2.64 Å and 4 Mn at 2.64 Å. Sn has 4 Ir at 2.64 Å and 6 Mn at 3.05 Å.", "Formation energy: −0.077 eV per atom, from antiferromagnetic γ-Mn (space group I4/mmm, not its usual form), fcc Ir (space group Fm-3m) and white Sn (space group I4_1/amd; optB86b-vdW puts this form 23 meV per atom lower than grey Sn).", "Magnetism: antiferromagnetic, with no net moment. Spins are opposed in half of the Mn–Mn pairs at 4.32 Å and in all at 6.10 Å. The spins form alternating (111) layers, 3.5 Å apart. The moments within atomic spheres, whose radii are about 0.4 of each atom's shortest bond and so grow with it, are Mn ±3.47, Ir ±0.04 μB.", "This is the lowest state found from six collinear starts. On the structure relaxed from parallel spins, rougher runs with fewer k-points give the states these energies in meV per Mn, by the share of Mn–Mn pairs that are opposed: 2/3 at 4.33 Å and none at 6.12 Å, −158; 2/3 at 4.33 Å and 1/3 at 6.12 Å, −155; this order (half at 4.33 Å and all at 6.12 Å), −154; 7/12 at 4.33 Å and half at 6.12 Å, −137; parallel, 0. With each relaxed and with the full k-points, this state lies 163 meV per Mn below parallel spins. The order that is lowest in the list ends 6.1 meV per Mn above this one. The list leaves out further states, from −102 up.", "This order shifts atoms by up to 0.04 Å, which is averaged out in the structure above.", "Band gap (optB86b-vdW): none, so it is a metal. The density of states at the Fermi level, averaged over about 0.1 eV, is 0.57 per eV per atom."]}, "run_times": {"this_calculation": ["The learned potential PET-OMat, first guess at the structure, which DFT may not use (3 atoms): 10 s on 4 vCPUs (AMD EPYC).", "VASP, optB86b-vdW single point, 12 runs (spin-polarised): from 25 s (3 atoms, 5×5×5 k-mesh, light settings) to 12 min (12 atoms, 128 k-points, light settings) on 16 vCPUs, summing to 36 min.", "The learned potential PET-OMat, finite-difference Hessian to precondition DFT's relaxation, 4 runs: from 9 s (3 atoms) to 13 s (6 atoms) on 4 vCPUs (AMD EPYC), summing to 45 s.", "VASP, optB86b-vdW relaxation, 4 runs (spin-polarised): from 94 s (3 atoms, 7×7×7 k-mesh, 3 steps) to 6.5 min (6 atoms, 392 k-points, 3 steps) on 16 vCPUs, summing to 18 min.", "VASP, optB86b-vdW single point with band energies (6 atoms, 500 k-points, bands at 98 k-points, spin-polarised): 5.2 min on 16 vCPUs (Intel Xeon).", "Together these used 16 vCPU-hours."]}}